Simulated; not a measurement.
{"formula": "SrCoIn4", "space_group": "Pmma", "property": "magnetic moments under pressure", "method": {"name": "r²SCAN, from cells of slightly less and more volume with the shape and atoms relaxed, at 0 K", "program": "dft", "known_error": "In our tests of r²SCAN on three strongly magnetic metals, the net moment's fall with pressure was within 12% of the measured one in two of them, but three times too small in YFe₂, and in 29 crystals whose d ln m/d ln V was 1 or more, another meta-GGA found no magnetic order in half, and typically differed by a factor of two in the rest."}, "notes": ["The remaining notes are on the crystal's structure and ground state.", "r²SCAN puts the magnetic metals Cr, Fe and Co too low in energy beside many of their compounds, so one that has been made can seem unstable, most of all where that element is among its competing phases."], "caution": "The crystal's structure or ground state is in some doubt; see the notes after the results.", "values": {"log_moment_slope_with_log_volume": 5.83, "hydrostatic_bulk_modulus_GPa": 50.9}, "structure": {"cell": {"a": 8.551, "b": 4.303, "c": 7.665}, "sites": [["Sr", "2e", 0.25, 0, 0.3968], ["Co", "2e", 0.25, 0, 0.8212], ["In", "2a", 0, 0, 0], ["In", "2f", 0.25, 0.5, 0.0573], ["In", "4j", 0.0709, 0.5, 0.6971]], "relaxed_in": "r²SCAN", "starting_structure": "a calculated one from the Open Quantum Materials Database"}, "ground_state": {"method": "r²SCAN", "program": "dft", "energy_above_hull_meV_per_atom": 81, "magnetic_order": "antiferromagnetic"}, "notes_on_the_results": {"notes": ["With 2% less and more volume (steps of 0.02 in ln V), and the shape and atoms relaxed, in the same magnetic order, the pressure changes by +1.07 and −0.96 GPa, which is a bulk modulus of 50.9 GPa. Each 1% of volume changes a by 0.27%, b by 0.31% and c by 0.41%.", "The integral of the spin density's size, which is 0.21 μB per atom, changes by −12.46% when squeezed and by +10.86% when stretched, so d ln m/d ln V is 5.83.", "The remaining notes are on the crystal's structure and ground state.", "Learned potentials relaxed some other structures of this formula and put them higher, and DFT didn't calculate them, so one may still be lower.", "Only some starts reach its moments, and DFT often gives such a metal moments that the real one lacks, so this one's may not be real."]}, "run_times": {"this_property": ["r²SCAN relaxation in a fixed cell, 6 runs (24 atoms, 160 k-points, spin-polarised): from 35 s (2 steps) to 2.3 min (4 steps) on 16 vCPUs, summing to 8.1 min."]}}